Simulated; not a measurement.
{"formula": "La2PdCu3", "space_group": "Pmm2", "property": "optical response and colour of a metal", "method": {"name": "r²SCAN", "program": "dft", "known_error": "In our tests on 21 metals, its reflectance near 633 nm missed the measured one by 4 percentage points in the median, but by 19 to 28 in copper, TiN and AuAl₂, and in an earlier test by 38 in VN."}, "notes": ["The spectrum is that of independent particles, without local fields or spin–orbit coupling. The free electrons' damping isn't calculated, but taken as 0.1 eV. The transitions between bands are smeared by 0.1 eV, and their lifetimes, which would smooth peaks and dips, are left out.", "A reflectance is a flat surface's at normal incidence, and the colour is that of its mirror reflection in daylight. They and ε are means over polarisations. The film is free-standing and has that mean ε, and the sunlight is AM1.5G. The sphere is far smaller than the wavelength, and a value for a range is a mean over photon energy. The dip is the lowest clear local minimum from 390 to 750 nm, and its place is only rough.", "r²SCAN puts the filled d bands of Cu too high, so any transitions from them begin too low, in a true metal by some tenths of an eV. r²SCAN misplaces the f levels of La, so the transitions from or to them are unreliable.", "The lowest plasmon is taken as the first energy at which ε₁ rises through zero with an ε₂ under 2, or under 5 if that zero is sharp. The strongest peak of energy loss can lie far higher. Over 8 eV ε₁ often grazes zero, so the plasmon can be many eV wide, and another zero could have counted. Its energy hasn't been tested against measurement."], "values": {"unscreened_plasma_energy_of_free_electrons_eV": 4.44, "least_unscreened_plasma_energy_over_polarisations_eV": 3.75, "polarisation_of_plasmon_and_onset": "along b", "lowest_plasmon_eV": 11.26, "interband_onset_eV": null, "reflectance_percent": {"450 nm": 50, "550 nm": 45, "633 nm": 53, "650 nm": 58}, "permittivity_at_633_nm": {"ε1": -4.1, "ε2": 8.6}, "dip_in_reflectance": {"wavelength_nm": 580, "reflectance_percent": 43}, "interband_ε2": {"0.5 eV": 49, "0.75 eV": 46, "1 eV": 41, "1.25 eV": 32, "1.5 eV": 19, "2 eV": 8.4, "3 eV": 11, "5 eV": 5.4}, "plasmonic_quality_−ε1/ε2_at_633_nm": 0.48, "colour_CIELAB": {"L*": 73, "a*": 4, "b*": -4, "C*": 6}, "sunlight_absorbed_by_an_opaque_piece_percent": 39, "daylight_through_a_10_nm_film_percent": 37, "width_of_hyperbolic_range_eV": 0.0, "absorption_of_a_small_sphere_in_water_um2_per_um3": {"400 to 700 nm": 21, "700 to 1350 nm": 5.2}, "mean_interband_ε2_from_800_to_2500_nm": 37}, "structure": {"cell": {"a": 3.891, "b": 4.294, "c": 7.591}, "sites": [["La", "1a", 0, 0, 0], ["La", "1b", 0, 0.5, 0.4942], ["Pd", "1c", 0.5, 0, 0.3359], ["Cu", "1c", 0.5, 0, 0.6744], ["Cu", "1d", 0.5, 0.5, 0.1512], ["Cu", "1d", 0.5, 0.5, 0.8289]], "relaxed_in": "r²SCAN", "starting_structure": "a calculated one from the Alexandria database"}, "ground_state": {"method": "r²SCAN", "program": "dft", "energy_above_hull_meV_per_atom": 11, "magnetic_order": "none"}, "notes_on_the_results": {"notes": ["The free electrons' plasma energy is 4.44 eV (3.8 along a, 4.8 along b and 4.7 along c). The plasmon is given for light polarised along b, where the crystal conducts best. With the transitions between bands, the lowest plasmon lies at 11.26 eV, where that polarisation's ε₁ rises through zero and ε₂, with the free electrons' part, is 0.94.", "Up to 8 eV, the mean ε₂ of the transitions between bands has local peaks of 13 at 2.6 eV and 5.3 at 6.0 eV. For light polarised along b, the ε₂ of the transitions between bands is already over 1 at 0.3 eV, the lowest energy that is looked at, so no onset is given. A clear window, in which it stays under 1 just above the plasmon, is looked for only where the plasmon lies under 5 eV.", "At 633 nm, by axis, ε is −1.1 + 9.0i along a, −6.0 + 8.9i along b and −5.2 + 7.9i along c. Depending on the polarisation, it reflects 43% along a, 58% along b and 56% along c, a contrast of 15 points.", "Between 0.5 and 5 eV, a small sphere of it in water absorbs with its most prominent peak at 2.00 eV, where its cross-section for each volume is 24 μm² per μm³ and ε is −3.9 + 8.2i for the polarisation that absorbs most. By 5 eV that cross-section has risen further, to 99. The sphere's plasmon needs ε₁ near −3.5 and a small ε₂.", "From 2.02 eV to 3.29 eV, ε₁ is negative for one polarisation and positive for another, and that is the widest of several such stretches. But to count as hyperbolic it has to be larger in size than ε₂ in both, and no such range is 0.05 eV wide. Within that stretch it comes nearest at 2.68 eV, where ε is 4.4 + 13i along a, −4.1 + 14i along b and −3.9 + 12i along c."]}, "run_times": {"this_property": ["r²SCAN single point with independent-particle optics (6 atoms, 448 k-points, 224-point k-mesh for the optics, 117 bands, k·p interpolation between the k-points): 83 s on 4 vCPUs (AMD EPYC)."]}}